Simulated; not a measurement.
{"formula": "NH4B5O6(OH)4·2H2O", "space_group": "Aea2", "property": "spin–orbit splittings at the band edges", "method": {"name": "r²SCAN with spin–orbit coupling", "program": "dft", "known_error": "In our tests on 11 semiconductors with no atom heavier than tellurium, r²SCAN's split-off energies were typically 5% under the measured ones (in Carrier and Wei, arXiv:cond-mat/0403409), while its gaps are usually too narrow, and its spin splittings have had only one test against measurement (Sakano et al., arXiv:1205.3005)."}, "notes": ["The bands, and so the gap, were made self-consistent with spin–orbit coupling, with no atom moved.", "The remaining notes are on the crystal's structure and ground state.", "In a crystal of molecules, the gap in r²SCAN+rVV10 was typically 35 to 45% narrower than by G₀W₀ in our tests."], "structure": {"cell": {"a": 11.253, "b": 10.88, "c": 8.966}, "sites": [["N", "4a", 0, 0, -0.0058], ["H", "8b", -0.0004, 0.2378, 0.2716], ["H", "8b", 0.0134, 0.1457, 0.6676], ["H", "8b", 0.0273, 0.4298, 0.4252], ["H", "8b", 0.0694, 0.0301, 0.0585], ["H", "8b", 0.1755, 0.3223, 0.2345], ["H", "8b", 0.2463, 0.1741, 0.6601], ["B", "4a", 0, 0, 0.4158], ["B", "8b", 0.1825, 0.3992, 0.8188], ["B", "8b", 0.2025, 0.0472, 0.5117], ["O", "8b", 0.0296, 0.3211, 0.2539], ["O", "8b", 0.0623, 0.4105, 0.8204], ["O", "8b", 0.0834, 0.0674, 0.5128], ["O", "8b", 0.2204, 0.1034, 0.1067], ["O", "8b", 0.2364, 0.3181, 0.7245], ["O", "8b", 0.2461, 0.4662, 0.4131]], "relaxed_in": "r²SCAN+rVV10", "starting_structure": "a measured one from the Crystallography Open Database"}, "values": {"r²SCAN_gap_without_the_coupling_eV": 6.34, "r²SCAN_gap_with_the_coupling_eV": 6.34, "valence_top_at": "Γ", "conduction_bottom_at": "Γ", "valence_spin_splitting_meV": 0, "valence_spin_splitting_coefficient_α_eV_Å": "under 0.05", "conduction_spin_splitting_meV": 0, "conduction_spin_splitting_coefficient_α_eV_Å": "under 0.05"}, "ground_state": {"method": "r²SCAN+rVV10", "program": "dft", "energy_above_hull_meV_per_atom": 4, "magnetic_order": "none"}, "notes_on_the_results": {"notes": ["Without the coupling, neither edge is a threefold level that lies clear of the other bands, so no split-off energy is given.", "Spins at the valence edge: the band's two branches lie within 1 meV of each other. Near Γ they have no splitting that is linear in k, or one with a coefficient under 0.05 eV Å.", "Spins at the conduction edge: the band's two branches lie within 1 meV of each other. Near Γ they have no splitting that is linear in k, or one with a coefficient under 0.05 eV Å."]}, "run_times": {"this_property": ["r²SCAN single point (60 atoms, 18 k-points): 22 s on 4 vCPUs (Intel Xeon).", "r²SCAN single point (60 atoms, 96 k-points): 13 s on 16 vCPUs (AMD EPYC).", "r²SCAN single point with band energies, 2 runs (60 atoms, 18 k-points): 11 s (bands at 4 k-points) and 24 s (bands at 40 k-points) on 16 vCPUs (AMD EPYC).", "r²SCAN+SOC single point with band energies (60 atoms, 18 k-points, with a search for the band edges over many further k-points): 1.9 min on 16 vCPUs (AMD EPYC).", "Together these used 44 vCPU-minutes."]}}